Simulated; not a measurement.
{"material": "amorphous Al₀.₈In₀.₂O₁.₅ on GaN", "family": "amorphous insulators on GaN and silicon carbide", "design": {"channel": "GaN", "host": "Al", "guest": "In", "share": 0.2, "nitrogen": 0}, "what": "one periodic stack of amorphous Al₀.₈In₀.₂O₁.₅ and GaN(0001), with two interfaces", "formula": "Al40Ga120In10H18N120O84", "method": "Quenched from the melt with the learned potential PET-MAD, and partly relaxed in r²SCAN with the channel's inner planes held. The barriers use this stack's line-up, HSE06 edges for the channel, and dielectric-dependent PBE0 edges for the vibrating glass. The channel is two mirrored halves, whose backs are capped with hydrogen and face each other across a gap.", "check_against_measurements": {"summary": "Barriers for holes were compared with 18 photoemission values from three groups, mostly of simple oxides on GaN. A change of insulator within one group's values was 0.63 eV off, against 1.03 eV for predicting no change, but among the metal oxides alone it was hardly better than predicting no change. Barriers for electrons failed the same check (1.6 eV off, no better than no change), and oxynitrides, the interface's own dipole and the other properties are unchecked.", "properties": {"barrier for holes": {"bar": "missed, with an error in a change of 0.63 eV, where 0.5 was allowed and predicting no change gives 1.03", "least_change_taken_as_resolved": "0.65 eV"}}, "failed": {"barrier for electrons": "an error in a change of 1.63 eV, against a bar of 0.50 and 1.60 for predicting no change"}}, "known_limit": "Against 12 measured cases on GaN and SiC, ten of this method's conduction edges were within about 0.8 eV, as often high as low. MgO's was about 3 eV too low, and that of an oxide of Al and Ti 1.5 eV too high. So a change in the barrier for electrons between insulators was no better than predicting none.", "caveats": ["By our own rule, a cell is partly crystallised if its cations' strongest Bragg peak is over half a perfect crystal's. Glassy ones have 0.15 to 0.4 of it, and some lie between.", "The hybrid's gaps of these glasses can miss those of real films by about 2 eV either way. Silica's is 9.9 eV against a measured 8.9 (Afanas'ev and Stesmans, 2000), and MgO's barriers on GaN are 2.3 eV for holes and 0.1 for electrons, against a measured 1.2 and 2.8 (Supardan and colleagues, 2019)."], "against_photoemission": "This very pair wasn't compared. In the check's Al₂O₃ on GaN, the insulator's conduction edge over the channel's valence edge is 0.13 eV above the median of 3 series of measurements (whose values span 0.8 eV), and the barrier for holes is within 0.1 eV of the median of 2 series of measurements (whose values span 0.8 eV). This design may miss by another amount.", "quench_ps": 13.8, "partly_crystallised": false, "strongest_bragg_peak_of_the_cations": 0.239, "barriers_ev": {"electrons": 0.874, "holes": 1.546}, "r2scan_gap_at_one_k_point_ev": 2.269, "largest_force_left_ev_angstrom": 0.094, "structure_from_learned_potential": {"lattice_angstrom": [[9.567, 5.524, 0.0], [-9.567, 5.524, 0.0], [0.0, 0.0, 45.755]], "sites_fractional": [["Ga", 0.0064, 0.5084, 0.6115], ["Ga", 0.1697, 0.8438, 0.6111], ["Ga", 0.9923, 0.996, 0.6142], ["Ga", 0.1696, 0.3409, 0.6149], ["Ga", 0.3363, 0.6766, 0.6113], ["Ga", 0.335, 0.1723, 0.6145], ["Ga", 0.5031, 0.5022, 0.614], ["Ga", 0.6672, 0.8344, 0.6114], ["Ga", 0.5017, 0.0071, 0.6124], ["Ga", 0.6717, 0.3388, 0.6137], ["Ga", 0.8372, 0.6655, 0.6128], ["Ga", 0.8345, 0.1674, 0.6128], ["N", 0.1698, 0.6761, 0.5978], ["N", 0.3374, 0.0098, 0.5983], ["N", 0.163, 0.1684, 0.6019], ["N", 0.3363, 0.505, 0.5998], ["N", 0.5034, 0.8402, 0.5984], ["N", 0.5032, 0.337, 0.5999], ["N", 0.6699, 0.6674, 0.5996], ["N", 0.8325, 0.0008, 0.5981], ["N", 0.6698, 0.1724, 0.5993], ["N", 0.8366, 0.5012, 0.5983], ["N", 0.9973, 0.8349, 0.5981], ["N", 0.0033, 0.3372, 0.6], ["Ga", 0.1669, 0.668, 0.5557], ["Ga", 0.3342, 0.0017, 0.5562], ["Ga", 0.1659, 0.1665, 0.5576], ["Ga", 0.3338, 0.5002, 0.5568], ["Ga", 0.5006, 0.8346, 0.556], ["Ga", 0.5006, 0.3336, 0.557], ["Ga", 0.6672, 0.6664, 0.5566], ["Ga", 0.8336, 0.0001, 0.5561], ["Ga", 0.6672, 0.1676, 0.5566], ["Ga", 0.8334, 0.4999, 0.5561], ["Ga", 0.9991, 0.8335, 0.5561], ["Ga", 0.0006, 0.3334, 0.5568], ["N", 0.0, 0.5, 0.5425], ["N", 0.1667, 0.8333, 0.5425], ["N", 0.0, 0.0, 0.5425], ["N", 0.1667, 0.3333, 0.5425], ["N", 0.3333, 0.6667, 0.5425], ["N", 0.3333, 0.1667, 0.5425], ["N", 0.5, 0.5, 0.5425], ["N", 0.6667, 0.8333, 0.5425], ["N", 0.5, 0.0, 0.5425], ["N", 0.6667, 0.3333, 0.5425], ["N", 0.8333, 0.6667, 0.5425], ["N", 0.8333, 0.1667, 0.5425], ["Ga", 0.0, 0.5, 0.4997], ["Ga", 0.1667, 0.8333, 0.4997], ["Ga", 0.0, 0.0, 0.4997], ["Ga", 0.1667, 0.3333, 0.4997], ["Ga", 0.3333, 0.6667, 0.4997], ["Ga", 0.3333, 0.1667, 0.4997], ["Ga", 0.5, 0.5, 0.4997], ["Ga", 0.6667, 0.8333, 0.4997], ["Ga", 0.5, 0.0, 0.4997], ["Ga", 0.6667, 0.3333, 0.4997], ["Ga", 0.8333, 0.6667, 0.4997], ["Ga", 0.8333, 0.1667, 0.4997], ["N", 0.1667, 0.6667, 0.4857], ["N", 0.3333, 1.0, 0.4857], ["N", 0.1667, 0.1667, 0.4857], ["N", 0.3333, 0.5, 0.4857], ["N", 0.5, 0.8333, 0.4857], ["N", 0.5, 0.3333, 0.4857], ["N", 0.6667, 0.6667, 0.4857], ["N", 0.8333, 1.0, 0.4857], ["N", 0.6667, 0.1667, 0.4857], ["N", 0.8333, 0.5, 0.4857], ["N", 0.0, 0.8333, 0.4857], ["N", 1.0, 0.3333, 0.4857], ["Ga", 0.1667, 0.6667, 0.4429], ["Ga", 0.3333, 1.0, 0.4429], ["Ga", 0.1667, 0.1667, 0.4429], ["Ga", 0.3333, 0.5, 0.4429], ["Ga", 0.5, 0.8333, 0.4429], ["Ga", 0.5, 0.3333, 0.4429], ["Ga", 0.6667, 0.6667, 0.4429], ["Ga", 0.8333, 1.0, 0.4429], ["Ga", 0.6667, 0.1667, 0.4429], ["Ga", 0.8333, 0.5, 0.4429], ["Ga", 0.0, 0.8333, 0.4429], ["Ga", 1.0, 0.3333, 0.4429], ["N", 0.0, 0.5, 0.4289], ["N", 0.1667, 0.8333, 0.4289], ["N", 0.0, 0.0, 0.4289], ["N", 0.1667, 0.3333, 0.4289], ["N", 0.3333, 0.6667, 0.4289], ["N", 0.3333, 0.1667, 0.4289], ["N", 0.5, 0.5, 0.4289], ["N", 0.6667, 0.8333, 0.4289], ["N", 0.5, 0.0, 0.4289], ["N", 0.6667, 0.3333, 0.4289], ["N", 0.8333, 0.6667, 0.4289], ["N", 0.8333, 0.1667, 0.4289], ["Ga", 0.0, 0.5, 0.3862], ["Ga", 0.1667, 0.8333, 0.3862], ["Ga", 0.0, 0.0, 0.3862], ["Ga", 0.1667, 0.3333, 0.3862], ["Ga", 0.3333, 0.6667, 0.3862], ["Ga", 0.3333, 0.1667, 0.3862], ["Ga", 0.5, 0.5, 0.3862], ["Ga", 0.6667, 0.8333, 0.3862], ["Ga", 0.5, 0.0, 0.3862], ["Ga", 0.6667, 0.3333, 0.3862], ["Ga", 0.8333, 0.6667, 0.3862], ["Ga", 0.8333, 0.1667, 0.3862], ["N", 0.1667, 0.6667, 0.3722], ["N", 0.3333, 1.0, 0.3722], ["N", 0.1667, 0.1667, 0.3722], ["N", 0.3333, 0.5, 0.3722], ["N", 0.5, 0.8333, 0.3722], ["N", 0.5, 0.3333, 0.3722], ["N", 0.6667, 0.6667, 0.3722], ["N", 0.8333, 1.0, 0.3722], ["N", 0.6667, 0.1667, 0.3722], ["N", 0.8333, 0.5, 0.3722], ["N", 0.0, 0.8333, 0.3722], ["N", 1.0, 0.3333, 0.3722], ["H", 0.3333, 1.0, 0.3499], ["H", 0.1667, 0.1667, 0.3499], ["H", 0.3333, 0.5, 0.3499], ["H", 0.5, 0.8333, 0.3499], ["H", 0.6667, 0.6667, 0.3499], ["H", 0.6667, 0.1667, 0.3499], ["H", 0.8333, 0.5, 0.3499], ["H", 0.0, 0.8333, 0.3499], ["H", 1.0, 0.3333, 0.3499], ["Ga", 0.9998, 0.4933, 0.0011], ["Ga", 0.1671, 0.8285, 0.9993], ["Ga", 0.0009, 0.9974, 0.0002], ["Ga", 0.1706, 0.3284, 0.0005], ["Ga", 0.3321, 0.6629, 0.9977], ["Ga", 0.332, 0.1543, 0.9968], ["Ga", 0.5023, 0.494, 0.0006], ["Ga", 0.6654, 0.8279, 0.0017], ["Ga", 0.4976, 0.9949, 0.0002], ["Ga", 0.6642, 0.3283, 0.0016], ["Ga", 0.8365, 0.6649, 0.002], ["Ga", 0.8298, 0.1583, 1.0], ["N", 0.1645, 0.662, 0.0137], ["N", 0.3312, 0.9935, 0.0139], ["N", 0.1719, 0.1634, 0.0133], ["N", 0.3367, 0.4984, 0.0136], ["N", 0.4974, 0.8275, 0.0138], ["N", 0.4945, 0.3229, 0.0136], ["N", 0.6679, 0.6627, 0.015], ["N", 0.8324, 0.9956, 0.0143], ["N", 0.6647, 0.1611, 0.0146], ["N", 0.8337, 0.4958, 0.0141], ["N", 0.003, 0.8301, 0.0149], ["N", 0.9997, 0.3252, 0.014], ["Ga", 0.1669, 0.6668, 0.0564], ["Ga", 0.3329, 0.9997, 0.0564], ["Ga", 0.1683, 0.1664, 0.0562], ["Ga", 0.3341, 0.5006, 0.0563], ["Ga", 0.499, 0.8322, 0.0564], ["Ga", 0.4983, 0.3312, 0.0564], ["Ga", 0.6667, 0.6662, 0.0573], ["Ga", 0.8336, 0.9998, 0.0568], ["Ga", 0.6663, 0.1655, 0.0569], ["Ga", 0.8337, 0.4997, 0.057], ["Ga", 0.0011, 0.8333, 0.0569], ["Ga", 1.0, 0.3319, 0.0567], ["N", 0.0, 0.5, 0.0708], ["N", 0.1667, 0.8333, 0.0708], ["N", 0.0, 0.0, 0.0708], ["N", 0.1667, 0.3333, 0.0708], ["N", 0.3333, 0.6667, 0.0708], ["N", 0.3333, 0.1667, 0.0708], ["N", 0.5, 0.5, 0.0708], ["N", 0.6667, 0.8333, 0.0708], ["N", 0.5, 0.0, 0.0708], ["N", 0.6667, 0.3333, 0.0708], ["N", 0.8333, 0.6667, 0.0708], ["N", 0.8333, 0.1667, 0.0708], ["Ga", 0.0, 0.5, 0.1135], ["Ga", 0.1667, 0.8333, 0.1135], ["Ga", 0.0, 0.0, 0.1135], ["Ga", 0.1667, 0.3333, 0.1135], ["Ga", 0.3333, 0.6667, 0.1135], ["Ga", 0.3333, 0.1667, 0.1135], ["Ga", 0.5, 0.5, 0.1135], ["Ga", 0.6667, 0.8333, 0.1135], ["Ga", 0.5, 0.0, 0.1135], ["Ga", 0.6667, 0.3333, 0.1135], ["Ga", 0.8333, 0.6667, 0.1135], ["Ga", 0.8333, 0.1667, 0.1135], ["N", 0.1667, 0.6667, 0.1275], ["N", 0.3333, 1.0, 0.1275], ["N", 0.1667, 0.1667, 0.1275], ["N", 0.3333, 0.5, 0.1275], ["N", 0.5, 0.8333, 0.1275], ["N", 0.5, 0.3333, 0.1275], ["N", 0.6667, 0.6667, 0.1275], ["N", 0.8333, 1.0, 0.1275], ["N", 0.6667, 0.1667, 0.1275], ["N", 0.8333, 0.5, 0.1275], ["N", 0.0, 0.8333, 0.1275], ["N", 1.0, 0.3333, 0.1275], ["Ga", 0.1667, 0.6667, 0.1703], ["Ga", 0.3333, 1.0, 0.1703], ["Ga", 0.1667, 0.1667, 0.1703], ["Ga", 0.3333, 0.5, 0.1703], ["Ga", 0.5, 0.8333, 0.1703], ["Ga", 0.5, 0.3333, 0.1703], ["Ga", 0.6667, 0.6667, 0.1703], ["Ga", 0.8333, 1.0, 0.1703], ["Ga", 0.6667, 0.1667, 0.1703], ["Ga", 0.8333, 0.5, 0.1703], ["Ga", 0.0, 0.8333, 0.1703], ["Ga", 1.0, 0.3333, 0.1703], ["N", 0.0, 0.5, 0.1843], ["N", 0.1667, 0.8333, 0.1843], ["N", 0.0, 0.0, 0.1843], ["N", 0.1667, 0.3333, 0.1843], ["N", 0.3333, 0.6667, 0.1843], ["N", 0.3333, 0.1667, 0.1843], ["N", 0.5, 0.5, 0.1843], ["N", 0.6667, 0.8333, 0.1843], ["N", 0.5, 0.0, 0.1843], ["N", 0.6667, 0.3333, 0.1843], ["N", 0.8333, 0.6667, 0.1843], ["N", 0.8333, 0.1667, 0.1843], ["Ga", 0.0, 0.5, 0.2271], ["Ga", 0.1667, 0.8333, 0.2271], ["Ga", 0.0, 0.0, 0.2271], ["Ga", 0.1667, 0.3333, 0.2271], ["Ga", 0.3333, 0.6667, 0.2271], ["Ga", 0.3333, 0.1667, 0.2271], ["Ga", 0.5, 0.5, 0.2271], ["Ga", 0.6667, 0.8333, 0.2271], ["Ga", 0.5, 0.0, 0.2271], ["Ga", 0.6667, 0.3333, 0.2271], ["Ga", 0.8333, 0.6667, 0.2271], ["Ga", 0.8333, 0.1667, 0.2271], ["N", 0.1667, 0.6667, 0.241], ["N", 0.3333, 1.0, 0.241], ["N", 0.1667, 0.1667, 0.241], ["N", 0.3333, 0.5, 0.241], ["N", 0.5, 0.8333, 0.241], ["N", 0.5, 0.3333, 0.241], ["N", 0.6667, 0.6667, 0.241], ["N", 0.8333, 1.0, 0.241], ["N", 0.6667, 0.1667, 0.241], ["N", 0.8333, 0.5, 0.241], ["N", 0.0, 0.8333, 0.241], ["N", 1.0, 0.3333, 0.241], ["H", 0.3333, 1.0, 0.2633], ["H", 0.1667, 0.1667, 0.2633], ["H", 0.3333, 0.5, 0.2633], ["H", 0.5, 0.8333, 0.2633], ["H", 0.6667, 0.6667, 0.2633], ["H", 0.6667, 0.1667, 0.2633], ["H", 0.8333, 0.5, 0.2633], ["H", 0.0, 0.8333, 0.2633], ["H", 1.0, 0.3333, 0.2633], ["Al", 0.7757, 0.107, 0.7979], ["Al", 0.0848, 0.3883, 0.8752], ["Al", 0.5425, 0.0551, 0.8765], ["O", 0.7138, 0.4072, 0.8556], ["O", 0.0664, 0.753, 0.8443], ["O", 0.0665, 0.2685, 0.7276], ["O", 0.5146, 0.5146, 0.6545], ["O", 0.6463, 0.5249, 0.8079], ["O", 0.5311, 0.2254, 0.7059], ["O", 0.9881, 0.8919, 0.8081], ["O", 0.911, 0.28, 0.8041], ["O", 0.3719, 0.3865, 0.7068], ["O", 0.0428, 0.981, 0.7472], ["Al", 0.0141, 0.4368, 0.7839], ["Al", 0.2385, 0.8946, 0.8647], ["Al", 0.9616, 0.8408, 0.8458], ["Al", 0.807, 0.3427, 0.8747], ["O", 0.9286, 0.7043, 0.7585], ["O", 0.1566, 0.4116, 0.7837], ["O", 0.1541, 0.9991, 0.8547], ["Al", 0.1619, 0.0554, 0.8172], ["O", 0.1632, 0.5417, 0.7065], ["Al", 0.4483, 0.0819, 0.8094], ["In", 0.6428, 0.9641, 0.9367], ["Al", 0.0981, 0.0058, 0.8927], ["O", 0.1344, 0.159, 0.9066], ["O", 0.9832, 0.4721, 0.8691], ["O", 0.6408, 0.986, 0.6914], ["Al", 0.5455, 0.3544, 0.7888], ["O", 0.6754, 0.4059, 0.7568], ["O", 0.5502, 0.8982, 0.8626], ["O", 0.3568, 0.1325, 0.9556], ["O", 0.5162, 0.2061, 0.8919], ["O", 0.7082, 0.3635, 0.6541], ["Al", 0.8028, 0.8192, 0.8925], ["Al", 0.8732, 0.4958, 0.6718], ["Al", 0.5547, 0.6671, 0.6737], ["O", 0.9276, 0.942, 0.6537], ["O", 0.4178, 0.3929, 0.776], ["O", 0.3901, 0.6037, 0.7496], ["O", 0.7728, 0.9942, 0.8269], ["Al", 0.4118, 0.7765, 0.8838], ["O", 0.9906, 0.4548, 0.9602], ["O", 0.6692, 0.6604, 0.9108], ["O", 0.4086, 0.0148, 0.8492], ["O", 0.8198, 0.132, 0.6517], ["Al", 0.1105, 0.6016, 0.8454], ["O", 0.5538, 0.8642, 0.7422], ["O", 0.0559, 0.8328, 0.6998], ["O", 0.3482, 0.8885, 0.6994], ["O", 0.4778, 0.9738, 0.9602], ["Al", 0.1877, 0.5408, 0.6685], ["Al", 0.0672, 0.8374, 0.7365], ["O", 0.348, 0.2105, 0.6546], ["O", 0.7939, 0.7115, 0.8582], ["O", 0.2539, 0.7374, 0.867], ["O", 0.8038, 0.5258, 0.7053], ["O", 0.2322, 0.952, 0.9024], ["O", 0.2899, 0.6423, 0.9591], ["O", 0.8879, 0.3545, 0.6911], ["O", 0.6682, 0.7112, 0.7615], ["O", 0.1961, 0.8066, 0.7526], ["Al", 0.6889, 0.5463, 0.8445], ["O", 0.9561, 0.4609, 0.7496], ["O", 0.6385, 0.6512, 0.7047], ["O", 0.1496, 0.1969, 0.8115], ["O", 0.1609, 0.1229, 0.6945], ["O", 0.3293, 0.6934, 0.6514], ["In", 0.8557, 0.8728, 0.7729], ["Al", 0.8337, 0.0639, 0.8647], ["Al", 0.4971, 0.5415, 0.8957], ["In", 0.5195, 0.3054, 0.9344], ["O", 0.4931, 0.1771, 0.7741], ["O", 0.0347, 0.532, 0.6518], ["Al", 0.5587, 0.7099, 0.7319], ["In", 0.2982, 0.0296, 0.6817], ["In", 0.3238, 0.7427, 0.7323], ["O", 0.4568, 0.7162, 0.6959], ["O", 0.5883, 0.0386, 0.8051], ["O", 0.9928, 0.2263, 0.8579], ["Al", 0.5237, 0.3014, 0.8605], ["O", 0.5571, 0.5008, 0.9622], ["O", 0.714, 0.1736, 0.7352], ["O", 0.1837, 0.3489, 0.9602], ["O", 0.9271, 0.9588, 0.8674], ["O", 0.8041, 0.3314, 0.9115], ["O", 0.8762, 0.6567, 0.6527], ["Al", 0.9916, 0.8285, 0.6658], ["O", 0.0607, 0.5819, 0.8067], ["O", 0.9609, 0.8446, 0.9101], ["Al", 0.8246, 0.3176, 0.9469], ["In", 0.2678, 0.3858, 0.7483], ["O", 0.4873, 0.0112, 0.6523], ["Al", 0.268, 0.2878, 0.6772], ["Al", 0.006, 0.3895, 0.719], ["O", 0.1637, 0.845, 0.9577], ["Al", 0.0922, 0.3106, 0.8202], ["O", 0.1776, 0.4709, 0.8426], ["Al", 0.0042, 0.8452, 0.9473], ["Al", 0.1562, 0.4884, 0.9461], ["Al", 0.583, 0.896, 0.8261], ["Al", 0.4639, 0.8657, 0.676], ["O", 0.8001, 0.153, 0.9593], ["O", 0.6491, 0.8227, 0.6525], ["O", 0.8539, 0.005, 0.7088], ["O", 0.011, 0.9919, 0.9616], ["O", 0.6823, 0.33, 0.9615], ["Al", 0.792, 0.9809, 0.6712], ["O", 0.4819, 0.729, 0.8154], ["O", 0.4562, 0.9322, 0.9078], ["In", 0.5039, 0.5958, 0.7915], ["O", 0.4002, 0.3864, 0.916], ["In", 0.1016, 0.7764, 0.7943], ["In", 0.6853, 0.1879, 0.6803], ["Al", 0.71, 0.014, 0.7316], ["Al", 0.6799, 0.6659, 0.9492], ["Al", 0.596, 0.2277, 0.7428], ["O", 0.1573, 0.9014, 0.648], ["O", 0.4805, 0.2499, 0.8238], ["O", 0.7555, 0.954, 0.9003], ["Al", 0.8386, 0.5321, 0.7432], ["O", 0.8088, 0.0334, 0.7665], ["O", 0.1955, 0.3806, 0.6567], ["Al", 0.0299, 0.0922, 0.7203], ["O", 0.7259, 0.1583, 0.8668], ["O", 0.1501, 0.4171, 0.9108], ["O", 0.4184, 0.6374, 0.8958], ["O", 0.2611, 0.9857, 0.8022], ["O", 0.5252, 0.4651, 0.8642], ["In", 0.5817, 0.4373, 0.6963], ["Al", 0.3297, 0.9624, 0.9369], ["O", 0.6561, 0.8065, 0.9609], ["O", 0.8469, 0.6952, 0.9612], ["Al", 0.2205, 0.3076, 0.9249]]}, "structure_after_r2scan": {"lattice_angstrom": [[9.567, 5.524, 0.0], [-9.567, 5.524, 0.0], [0.0, 0.0, 45.755]], "sites_fractional": [["Ga", 0.0048, 0.5087, 0.6117], ["Ga", 0.1684, 0.8444, 0.6116], ["Ga", 0.991, 0.9963, 0.6143], ["Ga", 0.1682, 0.3411, 0.615], ["Ga", 0.3347, 0.6764, 0.6115], ["Ga", 0.3334, 0.173, 0.6146], ["Ga", 0.5021, 0.5026, 0.6142], ["Ga", 0.6661, 0.8341, 0.6116], ["Ga", 0.5, 0.0069, 0.6126], ["Ga", 0.6704, 0.3388, 0.6137], ["Ga", 0.8361, 0.6657, 0.6128], ["Ga", 0.8331, 0.1674, 0.613], ["N", 0.1686, 0.6766, 0.5981], ["N", 0.3359, 0.0101, 0.5985], ["N", 0.1616, 0.1689, 0.6018], ["N", 0.3354, 0.5054, 0.5999], ["N", 0.5022, 0.84, 0.5986], ["N", 0.5022, 0.3374, 0.5999], ["N", 0.669, 0.6676, 0.5996], ["N", 0.8312, 0.0008, 0.5983], ["N", 0.6685, 0.1722, 0.5994], ["N", 0.8356, 0.5015, 0.5983], ["N", 0.9965, 0.8356, 0.5982], ["N", 0.0019, 0.3375, 0.6001], ["Ga", 0.1668, 0.6682, 0.5559], ["Ga", 0.3339, 0.0017, 0.5563], ["Ga", 0.1656, 0.1666, 0.5576], ["Ga", 0.3337, 0.5003, 0.5569], ["Ga", 0.5004, 0.8346, 0.5561], ["Ga", 0.5005, 0.3337, 0.557], ["Ga", 0.6672, 0.6664, 0.5567], ["Ga", 0.8335, 0.0001, 0.5562], ["Ga", 0.6669, 0.1676, 0.5567], ["Ga", 0.8334, 0.5001, 0.5561], ["Ga", 0.9991, 0.8336, 0.5562], ["Ga", 0.0005, 0.3336, 0.5569], ["N", 0.0, 0.5, 0.5425], ["N", 0.1667, 0.8333, 0.5425], ["N", 0.0, 0.0, 0.5425], ["N", 0.1667, 0.3333, 0.5425], ["N", 0.3333, 0.6667, 0.5425], ["N", 0.3333, 0.1667, 0.5425], ["N", 0.5, 0.5, 0.5425], ["N", 0.6667, 0.8333, 0.5425], ["N", 0.5, 0.0, 0.5425], ["N", 0.6667, 0.3333, 0.5425], ["N", 0.8333, 0.6667, 0.5425], ["N", 0.8333, 0.1667, 0.5425], ["Ga", 0.0, 0.5, 0.4997], ["Ga", 0.1667, 0.8333, 0.4997], ["Ga", 0.0, 0.0, 0.4997], ["Ga", 0.1667, 0.3333, 0.4997], ["Ga", 0.3333, 0.6667, 0.4997], ["Ga", 0.3333, 0.1667, 0.4997], ["Ga", 0.5, 0.5, 0.4997], ["Ga", 0.6667, 0.8333, 0.4997], ["Ga", 0.5, 0.0, 0.4997], ["Ga", 0.6667, 0.3333, 0.4997], ["Ga", 0.8333, 0.6667, 0.4997], ["Ga", 0.8333, 0.1667, 0.4997], ["N", 0.1667, 0.6667, 0.4857], ["N", 0.3333, 1.0, 0.4857], ["N", 0.1667, 0.1667, 0.4857], ["N", 0.3333, 0.5, 0.4857], ["N", 0.5, 0.8333, 0.4857], ["N", 0.5, 0.3333, 0.4857], ["N", 0.6667, 0.6667, 0.4857], ["N", 0.8333, 1.0, 0.4857], ["N", 0.6667, 0.1667, 0.4857], ["N", 0.8333, 0.5, 0.4857], ["N", 0.0, 0.8333, 0.4857], ["N", 1.0, 0.3333, 0.4857], ["Ga", 0.1667, 0.6667, 0.4429], ["Ga", 0.3333, 1.0, 0.4429], ["Ga", 0.1667, 0.1667, 0.4429], ["Ga", 0.3333, 0.5, 0.4429], ["Ga", 0.5, 0.8333, 0.4429], ["Ga", 0.5, 0.3333, 0.4429], ["Ga", 0.6667, 0.6667, 0.4429], ["Ga", 0.8333, 1.0, 0.4429], ["Ga", 0.6667, 0.1667, 0.4429], ["Ga", 0.8333, 0.5, 0.4429], ["Ga", 0.0, 0.8333, 0.4429], ["Ga", 1.0, 0.3333, 0.4429], ["N", 0.0, 0.5, 0.4289], ["N", 0.1667, 0.8333, 0.4289], ["N", 0.0, 0.0, 0.4289], ["N", 0.1667, 0.3333, 0.4289], ["N", 0.3333, 0.6667, 0.4289], ["N", 0.3333, 0.1667, 0.4289], ["N", 0.5, 0.5, 0.4289], ["N", 0.6667, 0.8333, 0.4289], ["N", 0.5, 0.0, 0.4289], ["N", 0.6667, 0.3333, 0.4289], ["N", 0.8333, 0.6667, 0.4289], ["N", 0.8333, 0.1667, 0.4289], ["Ga", 0.0, 0.5, 0.3862], ["Ga", 0.1667, 0.8333, 0.3862], ["Ga", 0.0, 0.0, 0.3862], ["Ga", 0.1667, 0.3333, 0.3862], ["Ga", 0.3333, 0.6667, 0.3862], ["Ga", 0.3333, 0.1667, 0.3862], ["Ga", 0.5, 0.5, 0.3862], ["Ga", 0.6667, 0.8333, 0.3862], ["Ga", 0.5, 0.0, 0.3862], ["Ga", 0.6667, 0.3333, 0.3862], ["Ga", 0.8333, 0.6667, 0.3862], ["Ga", 0.8333, 0.1667, 0.3862], ["N", 0.1667, 0.6667, 0.3722], ["N", 0.3333, 1.0, 0.3722], ["N", 0.1667, 0.1667, 0.3722], ["N", 0.3333, 0.5, 0.3722], ["N", 0.5, 0.8333, 0.3722], ["N", 0.5, 0.3333, 0.3722], ["N", 0.6667, 0.6667, 0.3722], ["N", 0.8333, 1.0, 0.3722], ["N", 0.6667, 0.1667, 0.3722], ["N", 0.8333, 0.5, 0.3722], ["N", 0.0, 0.8333, 0.3722], ["N", 1.0, 0.3333, 0.3722], ["H", 0.3333, 1.0, 0.3499], ["H", 0.1667, 0.1667, 0.3499], ["H", 0.3333, 0.5, 0.3499], ["H", 0.5, 0.8333, 0.3499], ["H", 0.6667, 0.6667, 0.3499], ["H", 0.6667, 0.1667, 0.3499], ["H", 0.8333, 0.5, 0.3499], ["H", 0.0, 0.8333, 0.3499], ["H", 1.0, 0.3333, 0.3499], ["Ga", 0.9989, 0.4944, 0.0007], ["Ga", 0.1666, 0.8297, 0.9993], ["Ga", 0.0009, 0.9987, 1.0], ["Ga", 0.1704, 0.3289, 0.0005], ["Ga", 0.3307, 0.6626, 0.9978], ["Ga", 0.3335, 0.1564, 0.9964], ["Ga", 0.5021, 0.4946, 0.0007], ["Ga", 0.6648, 0.8287, 0.0016], ["Ga", 0.4969, 0.9953, 0.0001], ["Ga", 0.6626, 0.3281, 0.0036], ["Ga", 0.8358, 0.6656, 0.0021], ["Ga", 0.8292, 0.1609, 0.9987], ["N", 0.1637, 0.6627, 0.0136], ["N", 0.331, 0.9948, 0.0138], ["N", 0.172, 0.164, 0.0131], ["N", 0.3362, 0.4988, 0.0136], ["N", 0.4967, 0.8277, 0.0137], ["N", 0.4932, 0.324, 0.0142], ["N", 0.6678, 0.6639, 0.0151], ["N", 0.8322, 0.9982, 0.0135], ["N", 0.6648, 0.1601, 0.0148], ["N", 0.8342, 0.4974, 0.0145], ["N", 0.0025, 0.8312, 0.0148], ["N", 0.9993, 0.3264, 0.0135], ["Ga", 0.1666, 0.6669, 0.0563], ["Ga", 0.3329, 1.0, 0.0563], ["Ga", 0.1684, 0.1665, 0.056], ["Ga", 0.334, 0.5006, 0.0562], ["Ga", 0.4988, 0.8323, 0.0564], ["Ga", 0.4975, 0.3314, 0.0567], ["Ga", 0.6667, 0.6664, 0.0573], ["Ga", 0.8335, 0.0004, 0.0564], ["Ga", 0.6665, 0.1648, 0.057], ["Ga", 0.8343, 0.5004, 0.0572], ["Ga", 0.0011, 0.8335, 0.0569], ["Ga", 0.9996, 0.3318, 0.0564], ["N", 0.0, 0.5, 0.0708], ["N", 0.1667, 0.8333, 0.0708], ["N", 0.0, 0.0, 0.0708], ["N", 0.1667, 0.3333, 0.0708], ["N", 0.3333, 0.6667, 0.0708], ["N", 0.3333, 0.1667, 0.0708], ["N", 0.5, 0.5, 0.0708], ["N", 0.6667, 0.8333, 0.0708], ["N", 0.5, 0.0, 0.0708], ["N", 0.6667, 0.3333, 0.0708], ["N", 0.8333, 0.6667, 0.0708], ["N", 0.8333, 0.1667, 0.0708], ["Ga", 0.0, 0.5, 0.1135], ["Ga", 0.1667, 0.8333, 0.1135], ["Ga", 0.0, 0.0, 0.1135], ["Ga", 0.1667, 0.3333, 0.1135], ["Ga", 0.3333, 0.6667, 0.1135], ["Ga", 0.3333, 0.1667, 0.1135], ["Ga", 0.5, 0.5, 0.1135], ["Ga", 0.6667, 0.8333, 0.1135], ["Ga", 0.5, 0.0, 0.1135], ["Ga", 0.6667, 0.3333, 0.1135], ["Ga", 0.8333, 0.6667, 0.1135], ["Ga", 0.8333, 0.1667, 0.1135], ["N", 0.1667, 0.6667, 0.1275], ["N", 0.3333, 1.0, 0.1275], ["N", 0.1667, 0.1667, 0.1275], ["N", 0.3333, 0.5, 0.1275], ["N", 0.5, 0.8333, 0.1275], ["N", 0.5, 0.3333, 0.1275], ["N", 0.6667, 0.6667, 0.1275], ["N", 0.8333, 1.0, 0.1275], ["N", 0.6667, 0.1667, 0.1275], ["N", 0.8333, 0.5, 0.1275], ["N", 0.0, 0.8333, 0.1275], ["N", 1.0, 0.3333, 0.1275], ["Ga", 0.1667, 0.6667, 0.1703], ["Ga", 0.3333, 1.0, 0.1703], ["Ga", 0.1667, 0.1667, 0.1703], ["Ga", 0.3333, 0.5, 0.1703], ["Ga", 0.5, 0.8333, 0.1703], ["Ga", 0.5, 0.3333, 0.1703], ["Ga", 0.6667, 0.6667, 0.1703], ["Ga", 0.8333, 1.0, 0.1703], ["Ga", 0.6667, 0.1667, 0.1703], ["Ga", 0.8333, 0.5, 0.1703], ["Ga", 0.0, 0.8333, 0.1703], ["Ga", 1.0, 0.3333, 0.1703], ["N", 0.0, 0.5, 0.1843], ["N", 0.1667, 0.8333, 0.1843], ["N", 0.0, 0.0, 0.1843], ["N", 0.1667, 0.3333, 0.1843], ["N", 0.3333, 0.6667, 0.1843], ["N", 0.3333, 0.1667, 0.1843], ["N", 0.5, 0.5, 0.1843], ["N", 0.6667, 0.8333, 0.1843], ["N", 0.5, 0.0, 0.1843], ["N", 0.6667, 0.3333, 0.1843], ["N", 0.8333, 0.6667, 0.1843], ["N", 0.8333, 0.1667, 0.1843], ["Ga", 0.0, 0.5, 0.2271], ["Ga", 0.1667, 0.8333, 0.2271], ["Ga", 0.0, 0.0, 0.2271], ["Ga", 0.1667, 0.3333, 0.2271], ["Ga", 0.3333, 0.6667, 0.2271], ["Ga", 0.3333, 0.1667, 0.2271], ["Ga", 0.5, 0.5, 0.2271], ["Ga", 0.6667, 0.8333, 0.2271], ["Ga", 0.5, 0.0, 0.2271], ["Ga", 0.6667, 0.3333, 0.2271], ["Ga", 0.8333, 0.6667, 0.2271], ["Ga", 0.8333, 0.1667, 0.2271], ["N", 0.1667, 0.6667, 0.241], ["N", 0.3333, 1.0, 0.241], ["N", 0.1667, 0.1667, 0.241], ["N", 0.3333, 0.5, 0.241], ["N", 0.5, 0.8333, 0.241], ["N", 0.5, 0.3333, 0.241], ["N", 0.6667, 0.6667, 0.241], ["N", 0.8333, 1.0, 0.241], ["N", 0.6667, 0.1667, 0.241], ["N", 0.8333, 0.5, 0.241], ["N", 0.0, 0.8333, 0.241], ["N", 1.0, 0.3333, 0.241], ["H", 0.3333, 1.0, 0.2633], ["H", 0.1667, 0.1667, 0.2633], ["H", 0.3333, 0.5, 0.2633], ["H", 0.5, 0.8333, 0.2633], ["H", 0.6667, 0.6667, 0.2633], ["H", 0.6667, 0.1667, 0.2633], ["H", 0.8333, 0.5, 0.2633], ["H", 0.0, 0.8333, 0.2633], ["H", 1.0, 0.3333, 0.2633], ["Al", 0.7684, 0.1056, 0.7984], ["Al", 0.077, 0.382, 0.8754], ["Al", 0.5336, 0.0541, 0.8769], ["O", 0.7038, 0.4021, 0.8543], ["O", 0.0569, 0.749, 0.8454], ["O", 0.0589, 0.2668, 0.7279], ["O", 0.5136, 0.5162, 0.6547], ["O", 0.6358, 0.5203, 0.8076], ["O", 0.5212, 0.2225, 0.7055], ["O", 0.9796, 0.8878, 0.8082], ["O", 0.9023, 0.2781, 0.8045], ["O", 0.366, 0.386, 0.7069], ["O", 0.0347, 0.9787, 0.7474], ["Al", 0.0049, 0.4349, 0.7844], ["Al", 0.2307, 0.892, 0.8649], ["Al", 0.9538, 0.8378, 0.846], ["Al", 0.7933, 0.3462, 0.8772], ["O", 0.9192, 0.7005, 0.7587], ["O", 0.1477, 0.4102, 0.784], ["O", 0.1467, 0.9963, 0.8544], ["Al", 0.1541, 0.0524, 0.8171], ["O", 0.1577, 0.5409, 0.7068], ["Al", 0.4386, 0.0782, 0.8092], ["In", 0.6372, 0.9629, 0.9364], ["Al", 0.0919, 0.0043, 0.8925], ["O", 0.129, 0.159, 0.9058], ["O", 0.973, 0.4653, 0.8718], ["O", 0.6359, 0.9843, 0.6914], ["Al", 0.5347, 0.3503, 0.7884], ["O", 0.665, 0.4027, 0.7563], ["O", 0.5434, 0.899, 0.8631], ["O", 0.3593, 0.1367, 0.9551], ["O", 0.5041, 0.2009, 0.8905], ["O", 0.705, 0.3624, 0.654], ["Al", 0.7965, 0.8157, 0.8926], ["Al", 0.8687, 0.4957, 0.6718], ["Al", 0.5503, 0.6673, 0.674], ["O", 0.9251, 0.9429, 0.6539], ["O", 0.4078, 0.39, 0.7758], ["O", 0.3824, 0.6035, 0.75], ["O", 0.7645, 0.9949, 0.8278], ["Al", 0.4047, 0.7748, 0.884], ["O", 0.986, 0.4551, 0.9593], ["O", 0.6641, 0.6574, 0.9108], ["O", 0.4003, 0.0104, 0.8489], ["O", 0.8158, 0.1315, 0.652], ["Al", 0.0982, 0.597, 0.8469], ["O", 0.5471, 0.8643, 0.7424], ["O", 0.0475, 0.8287, 0.7002], ["O", 0.3429, 0.8885, 0.6998], ["O", 0.4752, 0.9735, 0.9602], ["Al", 0.1833, 0.54, 0.6688], ["Al", 0.0579, 0.8341, 0.7368], ["O", 0.342, 0.211, 0.6546], ["O", 0.7854, 0.7081, 0.8579], ["O", 0.2452, 0.7337, 0.8677], ["O", 0.7967, 0.5237, 0.7052], ["O", 0.2247, 0.9506, 0.9025], ["O", 0.2863, 0.639, 0.9593], ["O", 0.8838, 0.355, 0.6913], ["O", 0.6601, 0.712, 0.762], ["O", 0.1867, 0.8031, 0.753], ["Al", 0.6801, 0.5434, 0.8441], ["O", 0.9473, 0.4581, 0.7499], ["O", 0.6317, 0.6498, 0.7053], ["O", 0.1384, 0.1922, 0.8113], ["O", 0.1563, 0.1223, 0.6951], ["O", 0.3256, 0.6927, 0.6517], ["In", 0.8482, 0.8727, 0.7732], ["Al", 0.8274, 0.0613, 0.8658], ["Al", 0.4916, 0.5396, 0.896], ["In", 0.5282, 0.3103, 0.9334], ["O", 0.4837, 0.1725, 0.7737], ["O", 0.0306, 0.5312, 0.6521], ["Al", 0.5512, 0.7093, 0.7322], ["In", 0.2973, 0.0323, 0.682], ["In", 0.3173, 0.7435, 0.7326], ["O", 0.4518, 0.7161, 0.6962], ["O", 0.5813, 0.0382, 0.8057], ["O", 0.9855, 0.2217, 0.8578], ["Al", 0.5128, 0.2984, 0.8597], ["O", 0.5549, 0.502, 0.9622], ["O", 0.7048, 0.1718, 0.7343], ["O", 0.1803, 0.3467, 0.9601], ["O", 0.9202, 0.9556, 0.8676], ["O", 0.7654, 0.3604, 0.9138], ["O", 0.8737, 0.6569, 0.6527], ["Al", 0.9887, 0.8289, 0.666], ["O", 0.0459, 0.5762, 0.808], ["O", 0.9552, 0.8431, 0.9102], ["Al", 0.8151, 0.3256, 0.9466], ["In", 0.2597, 0.3858, 0.7482], ["O", 0.4831, 0.0105, 0.6526], ["Al", 0.2618, 0.2863, 0.6775], ["Al", 0.0004, 0.3895, 0.7194], ["O", 0.1621, 0.8461, 0.9578], ["Al", 0.083, 0.3073, 0.8202], ["O", 0.1656, 0.4677, 0.8429], ["Al", 0.0021, 0.8442, 0.947], ["Al", 0.1526, 0.4859, 0.946], ["Al", 0.5752, 0.895, 0.8266], ["Al", 0.4584, 0.865, 0.6764], ["O", 0.7963, 0.1598, 0.9574], ["O", 0.6468, 0.8217, 0.6527], ["O", 0.8483, 0.0038, 0.7092], ["O", 0.0111, 0.9919, 0.9613], ["O", 0.6748, 0.3269, 0.9642], ["Al", 0.7879, 0.9801, 0.6714], ["O", 0.4755, 0.7273, 0.8161], ["O", 0.4469, 0.9304, 0.9079], ["In", 0.4952, 0.5937, 0.7916], ["O", 0.3978, 0.3842, 0.9162], ["In", 0.0928, 0.7715, 0.7947], ["In", 0.6816, 0.1874, 0.6807], ["Al", 0.7034, 0.013, 0.7317], ["Al", 0.6777, 0.6659, 0.9491], ["Al", 0.5858, 0.2243, 0.7423], ["O", 0.1553, 0.9013, 0.6486], ["O", 0.468, 0.2458, 0.8232], ["O", 0.7486, 0.9491, 0.9006], ["Al", 0.8297, 0.529, 0.7431], ["O", 0.8005, 0.0331, 0.7669], ["O", 0.1913, 0.3803, 0.6569], ["Al", 0.0242, 0.091, 0.7205], ["O", 0.7235, 0.1604, 0.8723], ["O", 0.1444, 0.4128, 0.9108], ["O", 0.4149, 0.6378, 0.896], ["O", 0.252, 0.9813, 0.802], ["O", 0.5172, 0.4632, 0.864], ["In", 0.5755, 0.437, 0.6963], ["Al", 0.3265, 0.9649, 0.9368], ["O", 0.655, 0.8074, 0.9608], ["O", 0.8448, 0.6958, 0.9613], ["Al", 0.218, 0.3044, 0.925]]}, "definitions": "The barrier for holes is the channel's valence edge less the insulator's, and that for electrons is the insulator's conduction edge less the channel's. By our own rule, the glass's valence edge passes over one filled level for every 20 anions, which in oxides usually puts it 0.2 to 0.7 eV under the highest, and with nitrogen can put it further. Its conduction edge passes over up to as many empty levels that are spread over fewer than ten atoms.", "run_times": ["r²SCAN and HSE06 on the channel's crystal (4 atoms): 11 s on 16 vCPUs (Intel Xeon).", "melt, quench and vibrations of the glass with PET-MAD, 6 runs (125 atoms): 2,620 to 3,454 s each on 4 vCPUs (AMD EPYC).", "r²SCAN relaxation of the glass in the DFT code, 6 runs (125 atoms): 129 to 639 s each on 16 vCPUs (AMD EPYC, Intel Xeon).", "levels of the glass in the DFT code, once with HSE06 and twice with dielectric-dependent PBE0, 6 runs (125 atoms): 150 to 293 s each on 16 vCPUs (AMD EPYC, Intel Xeon).", "melt and quench of the insulator on the channel with PET-MAD, 10 runs (302 atoms): 813 to 5,511 s each on 16 vCPUs (AMD EPYC, Intel Xeon).", "r²SCAN relaxation of the stack in the DFT code, 10 runs (392 atoms): 219 to 1,304 s each on 16 vCPUs (AMD EPYC, Intel Xeon)."]}